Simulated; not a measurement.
{"formula": "Cs2K2IrO4", "space_group": "C2/m", "property": "electric field gradients and quadrupole couplings", "method": {"name": "r²SCAN", "program": "dft", "known_error": "These runs use the DFT code's usual PAW data, as the ground state did."}, "notes": ["The gradients are for atoms at rest. Vzz is the tensor's principal value of largest size. A coupling is the size of eQVzz/h, for the isotope's tabulated quadrupole moment Q (Stone, IAEA, INDC(NDS)-0833, 2021).", "Spin–orbit coupling is left out, which can move the gradients at and beside Ir. In our tests it moved some heavy elements' by next to nothing, and Bi's in Bi₂Se₃ by over half.", "The gradients are those of the magnetic state, whose order, uneven filling of the orbitals or slight distortion can give a site a gradient or an asymmetry that the structure's symmetry forbids. Where it makes a site's atoms differ, the largest is given. An NQR line leaves out the hyperfine field of that order, which would split it.", "The gradient at Ir depends on how its open d shell is filled, which spin–orbit coupling, left out here, can change. In our tests on four salts of Fe with nearly degenerate d orbitals, the splittings were mostly 1.6 to 3 times too large.", "The remaining notes are on the crystal's structure and ground state.", "With spin–orbit coupling a gap in r²SCAN is usually too narrow, so it needn't be nearer the real one than the gap without.", "The magnetic orders were compared without spin–orbit coupling, which is strong on Ir, and can change which is lowest.", "r²SCAN can choose the wrong magnetic order, or give one to a crystal that really has none."], "caution": "The crystal's structure or ground state is in some doubt; see the notes after the results.", "values": {"sites": {"Cs": {"Vzz_1e21_V_per_m2": 15.4, "asymmetry": 0.65, "isotope": "133Cs", "quadrupole_coupling_size_MHz": 1.28, "highest_NQR_line_MHz": 0.262}, "K": {"Vzz_1e21_V_per_m2": 4.05, "asymmetry": 0.57, "isotope": "39K", "quadrupole_coupling_size_MHz": 5.9, "highest_NQR_line_MHz": 3.1}, "Ir": {"Vzz_1e21_V_per_m2": 53.7, "asymmetry": 0.01, "Vzz_axis": "at 90° to its shortest bond (to O)", "isotope": "191Ir", "quadrupole_coupling_size_MHz": 1060, "highest_NQR_line_MHz": 530}, "O": {"Vzz_1e21_V_per_m2": -7.31, "asymmetry": 0.11, "isotope": "17O", "quadrupole_coupling_size_MHz": 4.53, "highest_NQR_line_MHz": 1.35}}}, "structure": {"cell": {"a": 10.322, "b": 6.541, "c": 6.186, "beta": 110.52}, "sites": [["Cs", "4i", 0.3869, 0, 0.1772], ["K", "4i", 0.2011, 0, 0.5862], ["Ir", "2a", 0, 0, 0], ["O", "8j", 0.1136, 0.2064, 0.1968]], "relaxed_in": "r²SCAN", "starting_structure": "a calculated one, made by putting other elements into a structure from the Materials Project or the Crystallography Open Database and relaxing it with the learned potential PET-OMat"}, "ground_state": {"method": "r²SCAN", "program": "dft", "energy_above_hull_meV_per_atom": 5, "magnetic_order": "antiferromagnetic"}, "notes_on_the_results": {"notes": ["By Löwdin's projections in the DFT code, Ir's d orbitals hold 6.97 electrons, and dxy + dx²−y² − (dxz + dyz)/2 − dz² is −0.73, with z along the axis of Vzz. These counts move charge from anions to cations, so they compare only between sites with like neighbours, and to about 0.03 electron. A positive imbalance makes Vzz more positive, but uneven p orbitals, which aren't counted, often outweigh it.", "The gradient at Ir is less sure than the known error says.", "The remaining notes are on the crystal's structure and ground state.", "Without a U, the gap in r²SCAN of a compound with moments on an open d shell can be several times too narrow."]}, "run_times": {"this_property": ["r²SCAN single point with electric field gradients (18 atoms, 98 k-points, spin-polarised): 70 s on 4 vCPUs (Intel Xeon).", "r²SCAN single point (18 atoms, 98 k-points, spin-polarised): 19 s on 16 vCPUs (AMD EPYC).", "Together these used 9.7 vCPU-minutes."]}}